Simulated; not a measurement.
{"material": "amorphous Cu₃₉Zr₃₃Si₂₈", "family": "amorphous metals", "design": {"base": "Cu", "second": "Zr", "second_percent": 33, "third": "Si", "third_percent": 28, "fourth": null, "fourth_percent": 0}, "nominal_atomic_percent": {"Cu": 39.0, "Si": 28.0, "Zr": 33.0}, "method": "One cell of this glass, which learned potentials quenched from the melt and DFT then relaxed. One cell's values scatter about the glass's. So fast a quench leaves more disorder than a real glass has, and the composition may really crystallise or unmix. VASP then calculated the cells in r²SCAN at one k-point, without spin. A cell counts as relaxed if no force is over 0.15 eV/Å. For the moduli, our DFT code relaxed the atoms of this cell further, to a tolerance of 0.01 eV/Å, in r²SCAN at one k-point, at VASP's volume and with spin treated as in VASP. Atoms moved by up to 0.21 Å, so the moduli are of a slightly different structure from the other values'. Our DFT code then relaxed the atoms again under each of six strains, at ±1%. A cell gives no moduli if an atom then moves by over 0.15 Å. One k-point is coarse for a metal, so a finer mesh could move the moduli either way. The moduli are Voigt's averages, an upper bound. Neighbours are counted within the mean of their solid-angle shells, and their means are over the atoms. The mean bond length averages each kind of bond's median. The formation energy is from the elements' crystals and molecules, whose runs had their own cutoff and k-meshes, with no correction.", "check_against_measurements": {"summary": "Against measurements on amorphous metals, this method's mean error, and its root-mean-square error in a change, were: density 3% high and 9% (31 cases); Young's modulus 9% low and 17% (58 cases, and 2 with no value). Over amorphous materials of all sorts, they were 1% high and 2% for 50 bond lengths, and 1% high and 13% for 53 coordination numbers. No formation energy or thermal conductivity was compared. Magnetisations were compared almost only for alloys rich in Fe, Co and Ni. The spins start parallel, so a dilute alloy can keep a moment here and really be no ferromagnet, as Co₄₅Y₅₅ did, with 0.12 T. Moduli for which DFT relaxed the atoms under strain, as here, weren't compared with measurements. In those that were, a learned potential proposed how the atoms shift, which relaxes them less fully, and so gives stiffer values. So this record's method is probably further below measured moduli, on average, than that comparison shows.", "properties": {"density": {"bar": "missed, with an error in a change of 9%, against a bar of 5.5% and 80% for predicting no change", "least_change_taken_as_resolved": "10%"}, "Young's modulus": {"bar": "unchecked", "least_change_taken_as_resolved": "22%"}}}, "atoms_in_the_cell": {"Cu": 38, "Si": 27, "Zr": 32}, "density_g_per_cm3": 6.574, "youngs_modulus_gpa": 114.023, "mean_coordination": 11.505, "mean_bond_length_angstrom": 2.79, "formation_energy_ev_per_atom": -0.385, "bulk_modulus_gpa": 135.946, "shear_modulus_gpa": 41.914, "failures": [], "structure_from_the_learned_potential": {"cubic_cell_side_angstrom": 11.558, "positions_angstrom": {"Cu": [[4.407, 8.828, 11.239], [10.707, 0.725, 3.506], [10.573, 1.085, 6.018], [3.672, 7.338, 2.593], [3.603, 7.317, 6.848], [9.235, 11.506, 1.647], [6.697, 2.87, 1.729], [2.402, 1.585, 11.383], [0.195, 1.606, 10.382], [4.846, 4.195, 5.535], [1.346, 1.6, 5.307], [8.225, 2.445, 11.351], [3.032, 10.765, 0.556], [5.842, 9.58, 9.269], [6.046, 7.748, 7.604], [8.655, 4.39, 1.446], [4.943, 9.603, 1.873], [8.292, 1.817, 4.843], [7.438, 6.438, 1.987], [10.63, 5.74, 4.244], [10.521, 7.662, 8.243], [7.122, 0.594, 3.037], [8.885, 2.229, 2.565], [0.685, 1.033, 7.92], [3.71, 10.082, 3.824], [10.76, 4.946, 8.671], [3.501, 6.079, 4.676], [8.329, 7.093, 11.094], [10.468, 2.221, 0.812], [0.762, 10.926, 9.9], [7.121, 0.559, 0.628], [6.485, 0.315, 5.764], [1.967, 8.839, 10.657], [7.376, 10.008, 7.233], [6.036, 7.227, 10.182], [9.192, 4.586, 10.664], [10.809, 8.194, 4.018], [10.455, 2.984, 4.319]], "Si": [[5.525, 7.326, 1.214], [5.429, 10.935, 11.312], [2.704, 3.747, 4.672], [2.531, 0.078, 6.842], [3.833, 8.116, 9.045], [8.5, 7.822, 3.496], [6.206, 2.645, 4.038], [9.668, 0.342, 10.865], [8.206, 8.562, 9.083], [2.836, 8.285, 4.763], [7.187, 3.382, 9.498], [10.536, 6.462, 10.349], [0.81, 3.276, 8.909], [5.949, 10.465, 3.975], [3.113, 3.604, 0.874], [2.756, 5.169, 6.698], [2.894, 3.916, 10.008], [0.922, 6.99, 0.161], [9.245, 3.404, 6.366], [10.761, 9.133, 6.225], [6.317, 5.85, 6.286], [5.048, 0.801, 7.649], [2.39, 0.015, 2.774], [10.728, 4.168, 2.408], [10.066, 5.728, 6.561], [10.362, 9.56, 2.23], [8.46, 0.704, 6.902]], "Zr": [[4.86, 5.227, 8.6], [6.45, 4.907, 11.555], [8.06, 5.679, 8.432], [5.861, 7.769, 4.155], [6.659, 2.885, 6.962], [10.168, 6.742, 1.588], [0.386, 3.846, 6.336], [10.545, 9.101, 11.008], [7.577, 9.319, 1.197], [0.971, 10.502, 4.801], [4.037, 1.218, 4.816], [4.982, 2.166, 10.305], [3.415, 11.108, 9.437], [1.639, 6.205, 8.932], [3.469, 6.21, 11.449], [4.596, 9.845, 6.535], [0.818, 6.994, 5.916], [9.689, 2.384, 8.804], [0.395, 11.521, 1.011], [4.59, 1.243, 1.777], [4.744, 4.659, 2.71], [1.483, 9.283, 7.811], [0.458, 4.266, 11.472], [1.524, 8.829, 2.065], [7.937, 4.798, 4.248], [1.485, 5.653, 2.7], [8.809, 10.437, 4.605], [8.461, 7.746, 6.194], [3.129, 2.709, 7.571], [1.377, 2.495, 2.697], [10.059, 10.672, 8.272], [7.313, 0.292, 9.377]]}}, "structure_relaxed_by_dft": {"cubic_cell_side_angstrom": 11.545, "positions_angstrom": {"Cu": [[4.402, 8.828, 11.21], [10.672, 0.7, 3.573], [10.597, 1.107, 6.063], [3.651, 7.401, 2.586], [3.566, 7.286, 6.823], [9.228, 11.519, 1.689], [6.724, 2.852, 1.736], [2.369, 1.688, 11.338], [0.118, 1.622, 10.386], [4.82, 4.187, 5.531], [1.351, 1.573, 5.255], [8.217, 2.447, 11.33], [3.031, 10.818, 0.518], [5.857, 9.54, 9.265], [6.009, 7.737, 7.563], [8.658, 4.379, 1.437], [4.95, 9.648, 1.814], [8.264, 1.777, 4.828], [7.443, 6.426, 1.981], [10.594, 5.743, 4.245], [10.583, 7.675, 8.284], [7.11, 0.597, 3.037], [8.889, 2.226, 2.583], [0.737, 1.026, 7.976], [3.709, 10.026, 3.762], [10.746, 4.979, 8.67], [3.459, 6.042, 4.645], [8.279, 7.111, 11.093], [10.447, 2.301, 0.832], [0.825, 10.933, 9.991], [7.125, 0.557, 0.623], [6.478, 0.259, 5.771], [1.969, 8.809, 10.636], [7.355, 9.964, 7.238], [6.0, 7.183, 10.145], [9.179, 4.589, 10.663], [10.835, 8.168, 4.001], [10.461, 2.953, 4.309]], "Si": [[5.52, 7.316, 1.218], [5.449, 10.919, 11.281], [2.705, 3.704, 4.646], [2.533, 0.093, 6.817], [3.85, 8.096, 9.008], [8.53, 7.738, 3.523], [6.162, 2.684, 4.024], [9.634, 0.387, 10.863], [8.156, 8.537, 9.068], [2.826, 8.249, 4.712], [7.16, 3.357, 9.47], [10.529, 6.466, 10.373], [0.832, 3.282, 8.942], [5.956, 10.444, 3.946], [3.1, 3.673, 0.918], [2.764, 5.129, 6.663], [2.937, 3.908, 10.024], [0.92, 6.989, 0.176], [9.22, 3.347, 6.301], [10.763, 9.117, 6.247], [6.345, 5.814, 6.285], [5.011, 0.788, 7.579], [2.395, 0.034, 2.761], [10.723, 4.178, 2.409], [10.045, 5.674, 6.541], [10.335, 9.564, 2.255], [8.45, 0.669, 6.884]], "Zr": [[4.85, 5.179, 8.572], [6.412, 4.87, 11.54], [8.016, 5.701, 8.462], [5.85, 7.76, 4.138], [6.644, 2.874, 6.931], [10.171, 6.746, 1.559], [0.398, 3.81, 6.359], [10.436, 9.124, 11.011], [7.568, 9.304, 1.336], [0.963, 10.452, 4.76], [4.055, 1.173, 4.772], [4.986, 2.124, 10.344], [3.426, 11.069, 9.387], [1.652, 6.138, 8.889], [3.461, 6.227, 11.429], [4.563, 9.81, 6.497], [0.827, 6.97, 5.924], [9.669, 2.444, 8.752], [0.379, 0.002, 1.048], [4.577, 1.309, 1.786], [4.832, 4.776, 2.667], [1.46, 9.257, 7.835], [0.5, 4.292, 11.475], [1.534, 8.875, 2.012], [7.886, 4.783, 4.25], [1.485, 5.669, 2.673], [8.794, 10.362, 4.617], [8.468, 7.701, 6.194], [3.135, 2.699, 7.561], [1.33, 2.477, 2.663], [10.08, 10.705, 8.3], [7.318, 0.292, 9.346]]}}, "run_times": ["tight r²SCAN relaxation in our DFT code, 6 runs (97 to 103 atoms): 29 to 88 s each on 16 vCPUs (AMD EPYC, Intel Xeon).", "r²SCAN relaxations in our DFT code at a strain of each sign, 21 runs (97 to 103 atoms): 57 to 144 s each on 16 vCPUs (AMD EPYC, Intel Xeon)."]}